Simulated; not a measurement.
{"formula": "Sr2LaGaO5", "space_group": "Fmmm", "property": "point defect", "of": {"defect": "La on Sr's site", "site": ["Sr", "8g", 0.1734, 0, 0]}, "method": {"name": "DD-RSH-CAM supercell at one k-point, with the atoms held where r²SCAN left them after a search in PBEsol, and corrected for its size", "program": "VASP 6.6.1, with our DFT code for the band gap and the permittivities, and pydefect 0.10.1 for the correction"}, "notes": ["VASP then ran DD-RSH-CAM on six of the defect's structures and on the perfect cell, with the atoms held. Those are the states that were stable in r²SCAN or might become so, with any other spin that lay lowest in PBEsol but that neither of the two could hold, and the hybrid hasn't tested any other charge. The valence-band top is the perfect cell's highest level, moved by r²SCAN's step from its k-point to the true top, and the gap of 6.3 eV is DD-RSH-CAM's by our DFT code. DD-RSH-CAM's share of exact exchange falls from 100% at short range to 26% at long range, which is the inverse of the crystal's electronic permittivity, and is half way between at 0.3 Å.", "This La has its usual valence at a charge of +1, so at −1 and −3 the last electrons may be trapped on the host's atoms beside it. Only the nearest neighbours are listed, so longer bonds may be left out.", "In our tests on nine oxides of Zn, Cd or main-group metals, DD-RSH-CAM's gap was always wider than the measured one, by 0.7 eV on average. So this gap may be too wide, and levels may lie nearer one edge or both than is given.", "The remaining notes are on the crystal's structure and ground state.", "The gap in r²SCAN is typically 20 to 30% too narrow, by our tests."], "caution": "Some of these results are doubtful; see the notes after them.", "structure": {"cell": {"a": 9.583, "b": 9.702, "c": 11.353}, "sites": [["Sr", "8f", 0.25, 0.25, 0.25], ["Sr", "8g", 0.1734, 0, 0], ["La", "8h", 0, 0.3208, 0], ["Ga", "8i", 0, 0, 0.2486], ["O", "8e", 0.25, 0.25, 0], ["O", "16m", 0, 0.1474, 0.1463], ["O", "16n", 0.1429, 0, 0.356]], "relaxed_in": "r²SCAN", "starting_structure": "a calculated one from the Materials Project"}, "values": {"host_band_gap_eV": 6.3, "stable_charges": null, "transition_levels": [{"charges": "+1/-1", "above_valence_band_eV": null, "below_conduction_band_eV": null}, {"charges": "-1/-3", "above_valence_band_eV": null, "below_conduction_band_eV": null}]}, "ground_state": {"method": "r²SCAN", "program": "our DFT code", "energy_above_hull_meV_per_atom": 4, "magnetic_order": "none"}, "notes_on_the_results": {"notes": ["Charges from +1 to −3 were calculated, in a supercell of 72 atoms whose images lie 9.7 Å apart. There, at one mean-value k-point, away from Γ, VASP relaxed 21 defect structures with PBEsol, and then, with r²SCAN, the best at each charge that the defect held. A relaxation stops, often at its first step in the second functional, once it is predicted to gain under 4 meV more in the first or 8 meV in the second, and that gain is counted. One that runs out of steps may have up to 50 meV left. The size correction (after Kumagai and Oba) uses a static permittivity of 36 to 53 by axis. Of two sites it is on the one that is lowest at a charge of +1, by 0.24 eV in PBEsol. Its other charges were started only there, and on another site its levels may differ.", "The study in r²SCAN has these doubts. At a charge of 0 the electron settles on La, whose empty 4f levels r²SCAN puts too low, so that charge's energy and levels aren't settled. Whether a charge more negative than 0 is stable isn't known, since that turns on an energy that this method can't give. The hybrid ran only on its structures, so a level beside a charge of 0 isn't settled here either.", "As the Fermi level rises through the gap, the defect's charge seems to go from +1 to −1, then −3. (+1/−1) isn't settled, and came out 5.14 eV above the valence-band top and 1.16 eV below the conduction-band bottom. It takes more than one electron at once (negative U), and there the charge 0 lies 0.38 eV higher. (−1/−3) isn't settled, and came out 5.38 eV above the valence-band top and 0.92 eV below the conduction-band bottom. It takes more than one electron at once (negative U), and there the charge −2 lies 0.39 eV higher.", "Counting from the valence-band top, the study from r²SCAN's energies, in HSE06's gap of 5.0 eV, has (+1/0) at 4.14 eV; (0/−1) at 4.24 eV; (−1/−3) at 4.38 eV. That puts (+1/0) 0.85 eV, (0/−1) 0.75 eV and (−1/−3) 0.61 eV below HSE06's conduction-band bottom. That study's energy at a charge of 0 isn't plain r²SCAN's, whose self-interaction tends to spread a carrier. The trapped electron's energy is taken from its orbital, as calculated in the same structure without that carrier. Not all of that study's levels are settled.", "At a charge of +1, it has 8 O at 2.35 to 2.80 Å, where Sr had 8 O at 2.40 to 2.75 Å. At a charge of −1, it has 8 O at 2.34 to 2.81 Å, where Sr had 8 O at 2.40 to 2.75 Å, and one O atom has moved 0.9 Å off its site. At a charge of −3, it has 7 O at 2.24 to 2.77 Å, where Sr had 8 O at 2.40 to 2.75 Å (of which 1 O is now 3.13 Å away), and lies 0.3 Å off the site, and 2 O atoms have moved 0.9 to 1.0 Å off their sites.", "With self-interaction taken out, the study in r²SCAN traps an electron 0.85 eV from the conduction-band bottom, at a charge of 0. Methods can differ by half an eV or more on such a carrier, even on one structure.", "At a charge of −2 and −3 at least one starting structure didn't settle, or rearranged the whole cell, and is left out. Where La has a partly filled d or f shell, its levels are less sure, since its structures and spins come from semilocal functionals, and a hybrid too can misplace such a shell. Much of the conduction-band bottom lies on La, whose 4f levels r²SCAN misplaces, so the defect's levels are less sure than usual."], "on_the_method": {"known_error": "This sort of defect wasn't checked systematically, but donors' levels deeper than 0.1 eV were 0.4 eV from measured ones on average, and anion vacancies' 0.2 eV."}}, "run_times": {"this_property": ["Our DFT code, r²SCAN DFPT permittivity and Born charges with their ground state (18 atoms, 32 k-points, further k-points of its own for the field's response): 13 s on 16 vCPUs (AMD EPYC).", "Our DFT code, RPA@r²SCAN dielectric matrix at one q-point with its ground state (18 atoms, 4 k-points, 1,101 empty bands, 150 eV screening cutoff): 21 s on 16 vCPUs (AMD EPYC).", "Our DFT code, DD-RSH-CAM single point (18 atoms, 3×3×3 k-mesh): 86 s on 16 vCPUs (Intel Xeon).", "Our DFT code, DD-RSH-CAM's screened stand-in single point with band energies (18 atoms, 3×3×3 k-mesh, bands at 2 k-points): 41 s on 16 vCPUs (AMD EPYC).", "Our DFT code, r²SCAN single point (18 atoms, 32 k-points): 14 s on 4 vCPUs (Intel Xeon).", "Our DFT code, HSE06 single point with band energies (18 atoms, 3×3×3 k-mesh, bands at 2 k-points): 72 s on 16 vCPUs (Intel Xeon).", "Our DFT code, r²SCAN single point with band energies (18 atoms, 75 k-points, bands at 4 k-points): 26 s on 4 vCPUs (Intel Xeon).", "Our DFT code, r²SCAN DFPT Γ-point phonons, permittivity and Born charges with their ground state (18 atoms, 32 k-points, further k-points of its own for the field's response): 35 s on 16 vCPUs (AMD EPYC).", "pydefect, finite-size charge corrections, 33 runs: 2 to 4 s each on 4 vCPUs, summing to 74 s.", "Its runs, timed or not, include those on the perfect crystal, and the semilocal search for the defect's structures."]}}